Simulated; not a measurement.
{"formula": "CuMg6ZnO8", "space_group": "P4/mmm", "property": "electric field gradients and quadrupole couplings", "method": {"name": "r²SCAN+U (U = 3 eV on Cu)", "program": "dft", "known_error": "In our tests on 74 crystals, none a known magnet or with a U, 83 quadrupole couplings lay typically 10% from the measured ones, but small ones can be far off, and in four salts with nearly degenerate d orbitals Fe's Mössbauer splittings were mostly 1.6 to 3 times too large."}, "notes": ["The gradients are for atoms at rest. Vzz is the tensor's principal value of largest size. A coupling is the size of eQVzz/h, for the isotope's tabulated quadrupole moment Q (Stone, IAEA, INDC(NDS)-0833, 2021). A site's number counts its element's sites in the structure's order.", "The gradients are those of the magnetic state, whose order, uneven filling of the orbitals or slight distortion can give a site a gradient or an asymmetry that the structure's symmetry forbids. Where it makes a site's atoms differ, the largest is given. An NQR line leaves out the hyperfine field of that order, which would split it.", "The remaining notes are on the crystal's structure and ground state.", "r²SCAN+U can choose the wrong magnetic order, or give one to a crystal that really has none."], "caution": "The crystal's structure or ground state is in some doubt; see the notes after the results.", "structure": {"cell": {"a": 4.235, "c": 8.349}, "sites": [["Cu", "1a", 0, 0, 0], ["Mg", "1c", 0.5, 0.5, 0], ["Mg", "1d", 0.5, 0.5, 0.5], ["Mg", "4i", 0, 0.5, 0.247], ["Zn", "1b", 0, 0, 0.5], ["O", "2e", 0, 0.5, 0.5], ["O", "2f", 0, 0.5, 0], ["O", "2g", 0, 0, 0.2458], ["O", "2h", 0.5, 0.5, 0.2503]], "relaxed_in": "r²SCAN+U (U = 3 eV on Cu)", "starting_structure": "a calculated one from the Materials Project"}, "values": {"sites": {"Cu": {"Vzz_1e21_V_per_m2": 17.7, "asymmetry": 0.0, "Vzz_axis": "along c (towards a neighbouring O)", "isotope": "63Cu", "quadrupole_coupling_size_MHz": 94.4, "highest_NQR_line_MHz": 47.2}, "Mg1": {"Vzz_1e21_V_per_m2": -0.34, "asymmetry": 0.0, "isotope": "25Mg", "quadrupole_coupling_size_MHz": 1.61, "highest_NQR_line_MHz": 0.484}, "Mg2": {"Vzz_1e21_V_per_m2": -0.56, "asymmetry": 0.0, "isotope": "25Mg", "quadrupole_coupling_size_MHz": 2.69, "highest_NQR_line_MHz": 0.806}, "Mg3": {"Vzz_1e21_V_per_m2": -0.4, "asymmetry": 0.59, "isotope": "25Mg", "quadrupole_coupling_size_MHz": 1.92, "highest_NQR_line_MHz": 0.545}, "Zn": {"Vzz_1e21_V_per_m2": 1.05, "asymmetry": 0.0, "isotope": "67Zn", "quadrupole_coupling_size_MHz": 3.1, "highest_NQR_line_MHz": 0.929}, "O1": {"Vzz_1e21_V_per_m2": 4.18, "asymmetry": 0.04, "isotope": "17O", "quadrupole_coupling_size_MHz": 2.59, "highest_NQR_line_MHz": 0.775}, "O2": {"Vzz_1e21_V_per_m2": 5.1, "asymmetry": 0.07, "isotope": "17O", "quadrupole_coupling_size_MHz": 3.16, "highest_NQR_line_MHz": 0.947}, "O3": {"Vzz_1e21_V_per_m2": 5.76, "asymmetry": 0.0, "isotope": "17O", "quadrupole_coupling_size_MHz": 3.57, "highest_NQR_line_MHz": 1.07}, "O4": {"Vzz_1e21_V_per_m2": -0.27, "asymmetry": 0.0, "isotope": "17O", "quadrupole_coupling_size_MHz": 0.168, "highest_NQR_line_MHz": 0.05}}}, "ground_state": {"method": "r²SCAN+U", "program": "dft", "energy_above_hull_meV_per_atom": 35, "magnetic_order": "antiferromagnetic", "kind_of_order_is_decided_in_this_method": false}, "notes_on_the_results": {"notes": ["By Löwdin's projections, Cu's d orbitals hold 9.39 electrons, and dxy + dx²−y² − (dxz + dyz)/2 − dz² is +0.40, with z along the axis of Vzz. These counts move charge from anions to cations, so they compare only between sites with like neighbours, and to about 0.03 electron. A positive imbalance makes Vzz more positive, but uneven p orbitals, which aren't counted, often outweigh it.", "At Mg1, Mg2, Mg3, Zn, O1, O2, O3 and O4, a coarser mesh of k-points may change the gradient by up to a quarter, or by 0.04 × 10²¹ V/m² where it is small.", "The remaining notes are on the crystal's structure and ground state.", "The magnetic order is undecided, since the lowest states are too close to rank with confidence.", "The Cu ions lie on a symmetry axis and, by a rough count from the net moment, may have their d level partly filled, and no run started from a Jahn–Teller distortion that alternates from ion to ion. So r²SCAN+U could have missed a gap that needs such a distortion, or an order of the orbitals or charges.", "The electrons with a U may settle in several states, and this is the lowest that a search found in this cell.", "The ground state's Fermi level lies about 0.8 eV below a gap of about 1.6 eV, with 2 holes between them for every 32 atoms.", "The crystal comes out as a metal with its U, which suits insulators: a U favours moments, and an order of charges or orbitals that would open a gap can be missed."]}, "run_times": {"this_property": ["r²SCAN+U single point with electric field gradients, 2 runs (32 atoms, spin-polarised): 31 s (196 k-points) and 65 s (324 k-points) on 16 vCPUs (AMD EPYC).", "r²SCAN+U single point (32 atoms, 726 k-points, spin-polarised): 1.8 min on 16 vCPUs (AMD EPYC).", "Together these used 55 vCPU-minutes."]}}